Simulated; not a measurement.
{"material": "amorphous Ta₀.₉Nb₀.₁O₂.₅ on Si", "family": "amorphous insulators on silicon, germanium and other cubic channels", "design": {"channel": "Si", "host": "Ta", "guest": "Nb", "share": 0.1, "nitrogen": 0}, "what": "one cell of amorphous Ta₀.₉Nb₀.₁O₂.₅", "formula": "Nb3Ta25O70", "method": "Quenched from the melt with the learned potential PET-MAD, which also gave the vibrations, and relaxed with its cell in r²SCAN (our DFT code). The gap with vibrations is from one snapshot, so its difference from the gap at rest is noisy. A gap is at Γ. It passes over one filled level for every 20 anions, and up to as many empty ones that are spread over fewer than ten atoms. The optical permittivity is from r²SCAN in VASP.", "check_against_measurements": {"summary": "This method failed its check, against internal photoemission from one group on 12 channels and photoemission from seven groups on silicon. Between channels, a change in the insulator's conduction edge over the channel's valence edge was 0.68 eV off (root mean square), where 0.5 was allowed and predicting no change gives 0.70. A change of insulator was 0.69 eV off for electrons, against 0.64, and 0.87 for holes, against 0.92. Without silica, both were about twice as far off as predicting no change. Against internal photoemission, the conduction edges of insulators other than silica lay 0.5 eV too low on silicon, on average, and 0.5 eV too high on germanium. Barriers for holes were 0.7 eV too high on average, and Al₂O₃'s and HfO₂'s on silicon 0.9 to 2.3 eV too high. Nine of the alloy channels weren't compared, SiGe among them. The channel's gap, which the barrier for electrons subtracts, is unchecked, as are the density, the permittivity and the bonds.", "properties": {}}, "caveats": ["By our own rule, a cell is partly crystallised if its cations' strongest Bragg peak is over half a perfect crystal's. Glassy ones have 0.15 to 0.4 of it, and some lie between.", "The hybrid's gaps of these glasses can miss those of real films by about 2 eV either way. Silica's is 9.9 eV against a measured 8.9 (Afanas'ev and Stesmans, 2000)."], "quench_ps": 13.8, "partly_crystallised": false, "density_g_cm3": 6.526, "optical_permittivity_zz": 4.032, "gap_ev": {"r2scan": 3.773, "hse06": 4.817, "dielectric_dependent_pbe0": 5.565, "dielectric_dependent_pbe0_with_vibrations": 5.335}, "cations": {"Nb": {"anions_around": 5.667, "median_bond_angstrom": 1.94}, "Ta": {"anions_around": 5.56, "median_bond_angstrom": 1.953}}, "largest_force_left_ev_angstrom": 0.015, "structure_from_learned_potential": {"lattice_angstrom": [[11.446, 0.0, 0.0], [0.0, 11.446, 0.0], [0.0, 0.0, 11.446]], "sites_fractional": [["O", 0.2874, 0.726, 0.7748], ["Ta", 0.6189, 0.4564, 0.5515], ["Ta", 0.4267, 0.2824, 0.1733], ["Ta", 0.1671, 0.7138, 0.0712], ["O", 0.2818, 0.6565, 0.5531], ["O", 0.1498, 0.0234, 0.8594], ["O", 0.8371, 0.6513, 0.7895], ["Ta", 0.8619, 0.8067, 0.7635], ["Ta", 0.2416, 0.7219, 0.4061], ["O", 0.221, 0.8692, 0.4598], ["O", 0.4725, 0.2752, 0.7903], ["O", 0.1174, 0.1832, 0.9866], ["Ta", 0.3121, 0.9995, 0.5415], ["Ta", 0.0544, 0.1741, 0.8065], ["O", 0.9155, 0.4911, 0.9596], ["O", 0.4999, 0.1021, 0.1604], ["O", 0.0035, 0.9689, 0.3658], ["O", 0.9216, 0.0994, 0.872], ["Ta", 0.7117, 0.1222, 0.5465], ["O", 0.6926, 0.9799, 0.0622], ["Ta", 0.5412, 0.0018, 0.9907], ["Nb", 0.0615, 0.9119, 0.222], ["O", 0.0212, 0.7883, 0.1115], ["O", 0.1771, 0.0101, 0.1646], ["O", 0.7267, 0.8443, 0.6751], ["O", 0.8155, 0.1899, 0.0592], ["O", 0.0255, 0.5354, 0.7176], ["O", 0.4869, 0.4028, 0.2982], ["O", 0.4058, 0.0145, 0.3953], ["Ta", 0.8363, 0.3611, 0.0587], ["O", 0.9458, 0.9952, 0.1227], ["O", 0.0971, 0.6389, 0.392], ["Ta", 0.1111, 0.499, 0.2964], ["O", 0.4797, 0.3396, 0.5322], ["O", 0.6021, 0.017, 0.6008], ["O", 0.3279, 0.3959, 0.1177], ["Ta", 0.8469, 0.3651, 0.3925], ["O", 0.228, 0.941, 0.677], ["O", 0.7429, 0.3454, 0.9164], ["O", 0.2157, 0.8632, 0.9803], ["O", 0.9205, 0.7339, 0.5945], ["Ta", 0.3573, 0.3669, 0.4208], ["O", 0.8334, 0.8915, 0.8978], ["O", 0.996, 0.3383, 0.0941], ["O", 0.182, 0.7927, 0.2449], ["Ta", 0.6379, 0.4555, 0.2204], ["O", 0.5667, 0.6085, 0.1877], ["O", 0.2543, 0.3335, 0.5436], ["Nb", 0.8404, 0.0376, 0.0091], ["O", 0.1292, 0.5661, 0.1525], ["O", 0.3678, 0.136, 0.6153], ["O", 0.5727, 0.3383, 0.1135], ["O", 0.2193, 0.2394, 0.7748], ["O", 0.6375, 0.3998, 0.702], ["O", 0.6061, 0.142, 0.9227], ["O", 0.3879, 0.7228, 0.3273], ["O", 0.9026, 0.4556, 0.5213], ["O", 0.6512, 0.0937, 0.3835], ["Ta", 0.1679, 0.3185, 0.085], ["O", 0.6944, 0.4741, 0.384], ["O", 0.2927, 0.1914, 0.0968], ["O", 0.2722, 0.5023, 0.3679], ["O", 0.1177, 0.6458, 0.9307], ["O", 0.9538, 0.2317, 0.4103], ["Ta", 0.384, 0.6211, 0.6742], ["Ta", 0.4685, 0.7381, 0.1832], ["Ta", 0.6397, 0.2685, 0.8155], ["O", 0.7231, 0.1811, 0.7063], ["O", 0.7492, 0.499, 0.1064], ["Ta", 0.1857, 0.8525, 0.8052], ["O", 0.7237, 0.2898, 0.4987], ["O", 0.8514, 0.0457, 0.5317], ["Ta", 0.3426, 0.2903, 0.6875], ["O", 0.174, 0.4169, 0.9529], ["Ta", 0.013, 0.0973, 0.4826], ["O", 0.0323, 0.8244, 0.7714], ["Ta", 0.5342, 0.0177, 0.3014], ["O", 0.5624, 0.862, 0.2752], ["O", 0.777, 0.3332, 0.2364], ["Ta", 0.5631, 0.8705, 0.6897], ["O", 0.3788, 0.0452, 0.955], ["O", 0.0048, 0.326, 0.8205], ["O", 0.1751, 0.0902, 0.4773], ["O", 0.4897, 0.8579, 0.0662], ["O", 0.5487, 0.9287, 0.8394], ["O", 0.3337, 0.6879, 0.1003], ["O", 0.5194, 0.712, 0.7217], ["O", 0.3504, 0.4699, 0.7223], ["O", 0.7244, 0.5777, 0.5927], ["O", 0.9514, 0.4644, 0.3067], ["Ta", 0.2269, 0.0501, 0.0084], ["Ta", 0.8867, 0.5848, 0.6307], ["Nb", 0.046, 0.4918, 0.8743], ["O", 0.4281, 0.8832, 0.5924], ["O", 0.1508, 0.341, 0.253], ["O", 0.4925, 0.5606, 0.5506], ["O", 0.0257, 0.1338, 0.6475], ["O", 0.3552, 0.2358, 0.3226]]}, "structure_after_r2scan": {"lattice_angstrom": [[11.522, 0.12, -0.339], [0.12, 11.233, -0.007], [-0.339, -0.007, 11.653]], "sites_fractional": [["O", 0.2674, 0.7148, 0.7913], ["Ta", 0.6449, 0.4197, 0.56], ["Ta", 0.4391, 0.2933, 0.1522], ["Ta", 0.1554, 0.718, 0.078], ["O", 0.3054, 0.6504, 0.5489], ["O", 0.1423, 0.0303, 0.8591], ["O", 0.8762, 0.6449, 0.7931], ["Ta", 0.8566, 0.8048, 0.7632], ["Ta", 0.252, 0.7302, 0.4037], ["O", 0.2196, 0.8716, 0.4701], ["O", 0.4649, 0.2674, 0.8316], ["O", 0.1143, 0.1931, 0.9794], ["Ta", 0.3011, 0.006, 0.5602], ["Ta", 0.0342, 0.184, 0.8074], ["O", 0.9027, 0.4956, 0.9573], ["O", 0.5042, 0.1114, 0.1406], ["O", 0.0038, 0.98, 0.3613], ["O", 0.9086, 0.1114, 0.8744], ["Ta", 0.6827, 0.1289, 0.541], ["O", 0.6961, 0.9692, 0.0684], ["Ta", 0.5417, 0.9948, 0.9966], ["Nb", 0.0589, 0.9291, 0.2199], ["O", 0.0158, 0.7906, 0.124], ["O", 0.1762, 0.0226, 0.163], ["O", 0.7099, 0.8112, 0.6828], ["O", 0.8103, 0.1956, 0.064], ["O", 0.0448, 0.5382, 0.7066], ["O", 0.5012, 0.4038, 0.2803], ["O", 0.3882, 0.0406, 0.4289], ["Ta", 0.8363, 0.3687, 0.0567], ["O", 0.9456, 0.0021, 0.1132], ["O", 0.1243, 0.6259, 0.3891], ["Ta", 0.1288, 0.4854, 0.2932], ["O", 0.5584, 0.2647, 0.5045], ["O", 0.6065, 0.0029, 0.6037], ["O", 0.3282, 0.4065, 0.103], ["Ta", 0.8578, 0.378, 0.3832], ["O", 0.2283, 0.9295, 0.6917], ["O", 0.7379, 0.3454, 0.9132], ["O", 0.2006, 0.8686, 0.9887], ["O", 0.9051, 0.745, 0.5927], ["Ta", 0.4112, 0.3619, 0.4271], ["O", 0.8277, 0.8947, 0.8913], ["O", 0.995, 0.342, 0.0871], ["O", 0.1851, 0.8038, 0.2501], ["Ta", 0.6455, 0.4673, 0.2168], ["O", 0.5725, 0.624, 0.1952], ["O", 0.3291, 0.3177, 0.5534], ["Nb", 0.8245, 0.0442, 0.004], ["O", 0.1406, 0.5623, 0.154], ["O", 0.3674, 0.1224, 0.6614], ["O", 0.5765, 0.3547, 0.0963], ["O", 0.2002, 0.2514, 0.7735], ["O", 0.6001, 0.3912, 0.706], ["O", 0.6356, 0.1177, 0.9161], ["O", 0.3906, 0.7061, 0.329], ["O", 0.9294, 0.4874, 0.4926], ["O", 0.6287, 0.0831, 0.3787], ["Ta", 0.169, 0.3285, 0.0745], ["O", 0.7099, 0.4801, 0.3768], ["O", 0.2967, 0.1995, 0.083], ["O", 0.285, 0.4555, 0.3698], ["O", 0.0958, 0.6645, 0.9342], ["O", 0.9633, 0.2386, 0.4116], ["Ta", 0.3623, 0.6256, 0.6974], ["Ta", 0.4593, 0.7459, 0.1842], ["Ta", 0.6333, 0.2599, 0.8221], ["O", 0.7051, 0.1855, 0.6998], ["O", 0.7529, 0.5098, 0.1077], ["Ta", 0.1699, 0.8579, 0.8142], ["O", 0.7685, 0.3036, 0.5103], ["O", 0.8313, 0.0617, 0.517], ["Ta", 0.3392, 0.2838, 0.7176], ["O", 0.1524, 0.4363, 0.9464], ["Ta", 0.9942, 0.0986, 0.4891], ["O", 0.0192, 0.8476, 0.7604], ["Ta", 0.4868, 0.0577, 0.3072], ["O", 0.4846, 0.8985, 0.2647], ["O", 0.7826, 0.3374, 0.2333], ["Ta", 0.5537, 0.8644, 0.6945], ["O", 0.3743, 0.0313, 0.9605], ["O", 0.9846, 0.3402, 0.811], ["O", 0.1599, 0.092, 0.5087], ["O", 0.5061, 0.8438, 0.0576], ["O", 0.5381, 0.9227, 0.8404], ["O", 0.326, 0.6975, 0.1008], ["O", 0.5082, 0.6938, 0.718], ["O", 0.3501, 0.4652, 0.7321], ["O", 0.7478, 0.539, 0.6153], ["O", 0.9711, 0.4538, 0.2931], ["Ta", 0.2243, 0.0553, 0.0089], ["Ta", 0.9061, 0.5867, 0.6192], ["Nb", 0.0242, 0.5111, 0.8685], ["O", 0.4194, 0.8774, 0.5985], ["O", 0.1613, 0.3262, 0.2364], ["O", 0.5018, 0.4872, 0.4977], ["O", 0.0033, 0.1355, 0.6533], ["O", 0.4048, 0.2233, 0.3052]]}, "run_times": ["r²SCAN and HSE06 on the channel's crystal in our DFT code (8 atoms): 26 s on 16 vCPUs (Intel Xeon).", "melt, quench and vibrations of the glass with PET-MAD, 6 runs (98 atoms): 965 to 2,458 s each on 4 vCPUs (AMD EPYC, Intel Xeon).", "r²SCAN relaxation of the glass in our DFT code, 6 runs (98 atoms): 195 to 579 s each on 16 vCPUs (AMD EPYC, Intel Xeon).", "levels of the glass in our DFT code, once with HSE06 and twice with dielectric-dependent PBE0, 6 runs (98 atoms): 255 to 442 s each on 16 vCPUs (AMD EPYC, Intel Xeon).", "melt and quench of the insulator on the channel with PET-MAD, 10 runs (209 atoms): 498 to 1,234 s each on 16 vCPUs (AMD EPYC, Intel Xeon).", "r²SCAN relaxation of the stack in our DFT code, 10 runs (209 atoms): 103 to 604 s each on 16 vCPUs (AMD EPYC, Intel Xeon)."]}